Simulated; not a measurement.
{"formula": "SrH2", "space_group": "Pnma", "property": "Bader charges", "method": {"name": "r²SCAN, with Bader's analysis of the density", "program": "our DFT code", "known_error": "In our tests on over 100 crystals, our DFT code's and VASP's mean charges of an element differed by 0.01 e in the median, and by about 0.3 e at most, in perchlorates, where our DFT code's match a calculation with all the electrons."}, "notes": ["A Bader charge is not an oxidation state: in a salt it's usually smaller, and in an alloy it also counts how the atoms share the space.", "Our own script averages the atoms' charges, and gives any maximum of the density on a bond between two like atoms of a non-metal or metalloid to those atoms.", "The remaining notes are on the crystal's structure and ground state.", "The gap in r²SCAN is typically 20 to 30% too narrow, by our tests."], "structure": {"cell": {"a": 6.347, "b": 3.842, "c": 7.301}, "sites": [["Sr", "4c", 0.2393, 0.25, 0.1119], ["H", "4c", 0.3551, 0.25, 0.4281], ["H", "4c", 0.473, 0.25, 0.8224]], "relaxed_in": "r²SCAN", "starting_structure": "a measured one, of the deuterated compound, from the Crystallography Open Database"}, "values": {"mean_charges_e": {"Sr": 1.49, "H": -0.74}, "mean_basin_volumes_Å3": {"Sr": 19.0, "H": 12.7}}, "ground_state": {"method": "r²SCAN", "program": "our DFT code", "energy_above_hull_meV_per_atom": 0, "magnetic_order": "none"}, "run_times": {"this_property": ["Our DFT code, r²SCAN single point with Bader charges (12 atoms, 224 k-points): 8 s on 4 vCPUs (AMD EPYC)."]}}